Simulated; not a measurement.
{"series": "on hydroxylated rutile SnO₂(110), with 4.7 terminal OH and 4.7 bridging OH per nm²: SnBr₄ loses one Br after another, the first as it arrives from the gas", "what_changes": "the number of ligands already lost", "about": "These values are gathered from the members' own records, and the series may have further members that aren't given here. A pair of members is compared in the methods that have both. The methods disagree on it if two put it in opposite orders, each by more than any stated margin, and it's otherwise too close to tell if one is within that margin. Signs are counted likewise. A percentage is null where the mean size is within the margin. Agreement between methods doesn't show that they're right.", "quantities": [{"quantity": "the barrier from the lowest earlier minimum on the surface to the saddle, in eV", "methods_and_checks": ["Plane-wave PAW DFT on slabs in the DFT code, with no zero-point terms. A learned potential proposed the structures, r²SCAN+rVV10 converged them, and any other method is a single point on those. This sort of step missed our check against measurements. Against 4 measured apparent activation energies, of silanes with silica's OH and of water with Al–CH₃, with zero-point terms added, r²SCAN+rVV10 was off by 0.27 eV on average (31% of their mean size), and too low in 2. On the same structures the error was 0.26 eV (30%) in HSE06-D3(BJ), 0.28 eV (33%) in rev-vdW-DF2, 0.48 eV (56%) in RPBE. Of 5 differences over 0.3 eV between those cases, r²SCAN+rVV10 had the right sign in 3, and was off by 0.45 eV (55%) on average. One reference was measured in supercritical CO₂, and one is our slope through two measured rates. No barrier of a metal precursor, or on a nitride, was checked. As a rough test of energies, one molecule's ligand exchanges in r²SCAN+rVV10 released this share of a whole cycle's measured heat, which includes the film's condensation: 72% for Al₂O₃. RPBE has no dispersion term, so can put a state that dispersion binds, as it does a large adsorbed molecule, far too high. The methods' agreement is therefore also counted without it."], "members": [{"member": "0", "note": "Its own record lists a doubt.", "r²SCAN+rVV10": 1.34, "HSE06-D3(BJ)": 1.33, "rev-vdW-DF2": 1.1, "RPBE": 1.14}, {"member": "1", "r²SCAN+rVV10": 1.15, "HSE06-D3(BJ)": 1.17, "rev-vdW-DF2": 1.03, "RPBE": 1.1, "ωB97M-V": 1.14}], "agreement": {"margin": 0.03, "all methods but RPBE": {"on_each_member's_sign": {"agree": 2, "disagree": 0}, "on_each_pair's_order": {"agree": 1, "disagree": 0}}, "all methods": {"on_each_member's_sign": {"agree": 2, "disagree": 0}, "on_each_pair's_order": {"agree": 1, "disagree": 0}}, "HSE06-D3(BJ) against r²SCAN+rVV10": {"on_each_member's_sign": {"agree": 2, "disagree": 0}, "on_each_pair's_order": {"agree": 1, "disagree": 0}, "mean_difference": 0.005, "mean_absolute_difference_as_percent_of_the_mean_size": 1.2, "mean_absolute_difference_in_changes_between_members_as_percent_of_their_mean_size": 15.8}, "rev-vdW-DF2 against r²SCAN+rVV10": {"on_each_member's_sign": {"agree": 2, "disagree": 0}, "on_each_pair's_order": {"agree": 1, "disagree": 0}, "mean_difference": -0.18, "mean_absolute_difference_as_percent_of_the_mean_size": 14.5, "mean_absolute_difference_in_changes_between_members_as_percent_of_their_mean_size": 63.2}, "RPBE against r²SCAN+rVV10": {"on_each_member's_sign": {"agree": 2, "disagree": 0}, "on_each_pair's_order": {"agree": 1, "disagree": 0}, "mean_difference": -0.125, "mean_absolute_difference_as_percent_of_the_mean_size": 10.0, "mean_absolute_difference_in_changes_between_members_as_percent_of_their_mean_size": 78.9}}}, {"quantity": "the largest rise on the whole way from the reactants to the products, any desorption included, in eV", "methods_and_checks": ["Plane-wave PAW DFT on slabs in the DFT code, with no zero-point terms. A learned potential proposed the structures, r²SCAN+rVV10 converged them, and any other method is a single point on those. This sort of step missed our check against measurements. Against 4 measured apparent activation energies, of silanes with silica's OH and of water with Al–CH₃, with zero-point terms added, r²SCAN+rVV10 was off by 0.27 eV on average (31% of their mean size), and too low in 2. On the same structures the error was 0.26 eV (30%) in HSE06-D3(BJ), 0.28 eV (33%) in rev-vdW-DF2, 0.48 eV (56%) in RPBE. Of 5 differences over 0.3 eV between those cases, r²SCAN+rVV10 had the right sign in 3, and was off by 0.45 eV (55%) on average. One reference was measured in supercritical CO₂, and one is our slope through two measured rates. No barrier of a metal precursor, or on a nitride, was checked. As a rough test of energies, one molecule's ligand exchanges in r²SCAN+rVV10 released this share of a whole cycle's measured heat, which includes the film's condensation: 72% for Al₂O₃. RPBE has no dispersion term, so can put a state that dispersion binds, as it does a large adsorbed molecule, far too high. The methods' agreement is therefore also counted without it."], "members": [{"member": "0", "note": "Its own record lists a doubt.", "r²SCAN+rVV10": 1.34, "HSE06-D3(BJ)": 1.33, "rev-vdW-DF2": 1.1, "RPBE": 1.99}, {"member": "1", "r²SCAN+rVV10": 1.42, "HSE06-D3(BJ)": 1.48, "rev-vdW-DF2": 1.24, "RPBE": 1.1, "ωB97M-V": 1.41}], "agreement": {"margin": 0.03, "all methods but RPBE": {"on_each_member's_sign": {"agree": 2, "disagree": 0}, "on_each_pair's_order": {"agree": 1, "disagree": 0}}, "all methods": {"on_each_member's_sign": {"agree": 2, "disagree": 0}, "on_each_pair's_order": {"agree": 0, "disagree": 1}}, "HSE06-D3(BJ) against r²SCAN+rVV10": {"on_each_member's_sign": {"agree": 2, "disagree": 0}, "on_each_pair's_order": {"agree": 1, "disagree": 0}, "mean_difference": 0.025, "mean_absolute_difference_as_percent_of_the_mean_size": 2.5, "mean_absolute_difference_in_changes_between_members_as_percent_of_their_mean_size": 87.5}, "rev-vdW-DF2 against r²SCAN+rVV10": {"on_each_member's_sign": {"agree": 2, "disagree": 0}, "on_each_pair's_order": {"agree": 1, "disagree": 0}, "mean_difference": -0.21, "mean_absolute_difference_as_percent_of_the_mean_size": 15.2, "mean_absolute_difference_in_changes_between_members_as_percent_of_their_mean_size": 75.0}, "RPBE against r²SCAN+rVV10": {"on_each_member's_sign": {"agree": 2, "disagree": 0}, "on_each_pair's_order": {"agree": 0, "disagree": 1}, "mean_difference": 0.165, "mean_absolute_difference_as_percent_of_the_mean_size": 35.1, "mean_absolute_difference_in_changes_between_members_as_percent_of_their_mean_size": 1212.5}}}, {"quantity": "the reaction energy, in eV", "methods_and_checks": ["Plane-wave PAW DFT on slabs in the DFT code, with no zero-point terms. A learned potential proposed the structures, r²SCAN+rVV10 converged them, and any other method is a single point on those. This sort of step missed our check against measurements. Against 4 measured apparent activation energies, of silanes with silica's OH and of water with Al–CH₃, with zero-point terms added, r²SCAN+rVV10 was off by 0.27 eV on average (31% of their mean size), and too low in 2. On the same structures the error was 0.26 eV (30%) in HSE06-D3(BJ), 0.28 eV (33%) in rev-vdW-DF2, 0.48 eV (56%) in RPBE. Of 5 differences over 0.3 eV between those cases, r²SCAN+rVV10 had the right sign in 3, and was off by 0.45 eV (55%) on average. One reference was measured in supercritical CO₂, and one is our slope through two measured rates. No barrier of a metal precursor, or on a nitride, was checked. As a rough test of energies, one molecule's ligand exchanges in r²SCAN+rVV10 released this share of a whole cycle's measured heat, which includes the film's condensation: 72% for Al₂O₃. RPBE has no dispersion term, so can put a state that dispersion binds, as it does a large adsorbed molecule, far too high. The methods' agreement is therefore also counted without it."], "members": [{"member": "0", "note": "Its own record lists a doubt.", "r²SCAN+rVV10": 0.17, "HSE06-D3(BJ)": 0.04, "rev-vdW-DF2": 0.37, "RPBE": 1.1}, {"member": "1", "r²SCAN+rVV10": 1.42, "HSE06-D3(BJ)": 1.48, "rev-vdW-DF2": 1.24, "RPBE": 0.89, "ωB97M-V": 1.41}], "agreement": {"margin": 0.03, "all methods but RPBE": {"on_each_member's_sign": {"agree": 2, "disagree": 0}, "on_each_pair's_order": {"agree": 1, "disagree": 0}}, "all methods": {"on_each_member's_sign": {"agree": 2, "disagree": 0}, "on_each_pair's_order": {"agree": 0, "disagree": 1}}, "HSE06-D3(BJ) against r²SCAN+rVV10": {"on_each_member's_sign": {"agree": 2, "disagree": 0}, "on_each_pair's_order": {"agree": 1, "disagree": 0}, "mean_difference": -0.035, "mean_absolute_difference_as_percent_of_the_mean_size": 11.9, "mean_absolute_difference_in_changes_between_members_as_percent_of_their_mean_size": 15.2}, "rev-vdW-DF2 against r²SCAN+rVV10": {"on_each_member's_sign": {"agree": 2, "disagree": 0}, "on_each_pair's_order": {"agree": 1, "disagree": 0}, "mean_difference": 0.01, "mean_absolute_difference_as_percent_of_the_mean_size": 23.9, "mean_absolute_difference_in_changes_between_members_as_percent_of_their_mean_size": 30.4}, "RPBE against r²SCAN+rVV10": {"on_each_member's_sign": {"agree": 2, "disagree": 0}, "on_each_pair's_order": {"agree": 0, "disagree": 1}, "mean_difference": 0.2, "mean_absolute_difference_as_percent_of_the_mean_size": 91.8, "mean_absolute_difference_in_changes_between_members_as_percent_of_their_mean_size": 116.8}}}]}